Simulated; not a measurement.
{"formula": "CoUO4", "space_group": "Imma", "property": "magnetic ordering temperature, exchange couplings and magnons", "method": {"name": "r²SCAN+U (U = 2.3 eV on Co and 1 eV on uranium) fit to collinear orders' energies, with a classical Monte Carlo", "program": "The DFT code and UppASD 6.0.2", "known_error": "On oxides and fluorides with a U it was mostly too low, and came within a quarter of the measured ordering temperature for 7 of 9 in our first test but only 1 of 11 in a second, where it gave 0.1 to 2 times the measured one, and it was far too high for a ferromagnetic iodide."}, "notes": ["The couplings are from the energies of collinear orders, with the relaxed crystal held. 17 runs were made, in cells of up to 24 atoms. The k-meshes have 32 to 64 points.", "The magnons are from linear spin-wave theory without anisotropy.", "The Curie–Weiss temperature is much rougher than an ordering temperature, and can have the wrong sign where couplings compete.", "A coupling's neighbours are the number of such pairs that an atom of its first site has, on average.", "With the same couplings, quantum spins S would have mean-field and Curie–Weiss temperatures (S + 1)/S times as large as these classical ones.", "With a U the couplings and magnons may still be too strong. Classical spins order too low, which can hide that in the temperature.", "The values leave out spin–orbit coupling.", "The remaining notes are on the crystal's structure and ground state.", "In our tests on oxides, the gap in r²SCAN with a U missed measured ones by 0.5 eV on average, and was about as often too wide as too narrow.", "With spin–orbit coupling a gap in r²SCAN+U is usually too narrow, so it needn't be nearer the real one than the gap without.", "r²SCAN+U can choose the wrong magnetic order, or give one to a crystal that really has none."], "structure": {"cell": {"a": 6.504, "b": 6.984, "c": 6.519}, "sites": [["Co", "4a", 0, 0, 0], ["U", "4e", 0, 0.25, 0.4707], ["O", "8h", 0, 0.0216, 0.6953], ["O", "8i", 0.2006, 0.25, 0.028]], "relaxed_in": "r²SCAN+U (U = 2.3 eV on Co and 1 eV on uranium)", "starting_structure": "a measured one from the Crystallography Open Database"}, "values": {"neel_temperature_K": 10, "mean_field_temperature_K": 15, "curie_weiss_temperature_K": 2.5, "model_keeps_the_order": true, "magnon_bandwidth_meV": 3.8, "fastest_magnon_speed_km_per_s": 1.2, "slowest_magnon_speed_km_per_s": 0.51, "mean_spins_with_what_they_induce_μB": {"Co": 3.0}, "chief_couplings": [{"pair": "Co–Co", "distance_Å": 3.49, "neighbours": 2, "spins": "opposed", "J_meV": 0.14}, {"pair": "Co–Co", "distance_Å": 4.6, "neighbours": 4, "spins": "half opposed", "J_meV": 0.08}, {"pair": "Co–Co", "distance_Å": 5.78, "neighbours": 8, "spins": "half opposed", "J_meV": 0.08}, {"pair": "Co–Co", "distance_Å": 6.51, "neighbours": 2, "spins": "opposed", "J_meV": -1.0}, {"pair": "Co–Co", "distance_Å": 6.51, "neighbours": 2, "spins": "opposed", "J_meV": -0.16}, {"pair": "Co–Co", "distance_Å": 6.98, "neighbours": 2, "spins": "parallel", "J_meV": -0.02}, {"pair": "Co–Co", "distance_Å": 7.38, "neighbours": 4, "spins": "parallel", "J_meV": 0.44}]}, "measured": ["The measured magnetic order of its Co atoms is antiferromagnetic, at low temperature (Bertaut et al., Journal de Physique et le Radium, 1962).", "The measured Néel temperature of its Co atoms is 12 K (Bertaut et al., Journal de Physique et le Radium, 1962).", "The measured Weiss temperature is −23 K (Bertaut et al., Journal de Physique et le Radium, 1962).", "A real order can be non-collinear, or repeat over a longer distance than any of the few arrangements that are calculated.", "A measured Weiss temperature is the intercept of a fit, and depends on the range that is fitted and on the crystal field as well as on the exchange.", "Measured: Curie-Weiss temperature -23 K.", "Measured: Néel temperature 12 K (orthorhombic)."], "ground_state": {"method": "r²SCAN+U", "program": "dft", "energy_above_hull_meV_per_atom": 10, "magnetic_order": "antiferromagnetic"}, "notes_on_the_results": {"notes": ["They are fitted to E = −Σ J e·e over pairs of unit vectors, so a positive J favours parallel spins. There are 8 couplings, out to 7.4 Å, which take in those of longer bonds. The fit misses the energies by 0.00 meV per spin, where those energies span 4.3 meV per spin.", "All of one atom's couplings add up to: Co +3.76 meV. In such a sum each counts as positive where it favours this order. In the model, parallel spins lie 1.6 meV per spin above this order, with the structure held.", "In the model this order is stable against every small turn, so no spiral, canting or other order lies lower."]}, "run_times": {"this_property": ["r²SCAN+U single point, 15 runs (spin-polarised): from 32 s (12 atoms, 4×4×4 k-mesh) to 2.4 min (24 atoms, 32 k-points) on 4 vCPUs (AMD EPYC), summing to 23 min.", "r²SCAN+U single point, 2 runs (24 atoms, 32 k-points, spin-polarised): 34 to 36 s each on 16 vCPUs (AMD EPYC).", "UppASD, classical Heisenberg Monte Carlo temperature scan with the model's ground state and spin waves (4 spins and 48 couplings per cell, supercells of some thousands of spins): 18 s on 16 vCPUs (AMD EPYC).", "Together these used 1.9 vCPU-hours."]}}